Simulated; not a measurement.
{"formula": "SrSnP", "space_group": "P4/nmm", "property": "relaxed structure and formation energy", "method": {"name": "r²SCAN+rVV10", "program": "dft", "known_error": "On compounds with a large volume per atom in our tests, it missed measured formation enthalpies by 0.06 eV per atom and volumes by 1.7% on average."}, "notes": ["A learned potential took the relaxation's first steps, and DFT finished it. No distortion of lower symmetry was looked for, except any that an order of spins or orbitals brings, so the crystal may be unstable against one.", "The values with spin–orbit coupling rest on a further run, with no atom moved. All the others leave it out.", "The hull is built from a list of measured and predicted phases of these elements, in the same method. Most of those were relaxed by a learned potential and then loosely by DFT, which in a few left the potential's cell as it was.", "The states at the Fermi level are averaged over about 0.1 eV.", "Our list of phases has no other structure of this formula, so none was compared."], "structure": {"origin_choice": 2, "cell": {"a": 4.356, "c": 8.941}, "sites": [["Sr", "2c", 0.25, 0.25, 0.1672], ["Sn", "2c", 0.25, 0.25, 0.5517], ["P", "2c", 0.25, 0.25, 0.8263]], "relaxed_in": "r²SCAN+rVV10", "before_relaxation": {"source": "a calculated one from the Materials Project", "space_group": "P4/nmm", "origin_choice": 2, "cell": {"a": 4.381, "c": 8.982}, "sites": [["Sr", "2c", 0.25, 0.25, 0.1675], ["Sn", "2c", 0.25, 0.25, 0.5526], ["P", "2c", 0.25, 0.25, 0.8261]]}}, "values": {"formation_energy_eV_per_atom": -0.893, "energy_above_hull_meV_per_atom": 0, "cohesive_energy_eV_per_atom": 3.88, "band_gap_eV": 0.0, "states_at_fermi_level_per_eV_per_atom": 0.27, "unenhanced_sommerfeld_coefficient_mJ_per_K2_per_mol_of_atoms": 0.64, "density_g_per_cm3": 4.65, "volume_Å3_per_atom": 28.27, "magnetic_order": "none", "formation_energy_with_spin_orbit_eV_per_atom": -0.891, "band_gap_with_spin_orbit_eV": 0.0, "states_at_fermi_level_with_spin_orbit_per_eV_per_atom": 0.27, "dimensions_of_bonding": 3, "is_polar": false, "nearest_neighbours_Å": {"Sn–P": 2.46, "Sr–P": 3.05}, "neighbours": {"Sr": "5 P (1 at 3.05 and 4 at 3.08 Å) [SrP₅ square pyramid]", "Sn": "1 P at 2.46 Å", "P": "1 Sn at 2.46 Å and 5 Sr (1 at 3.05 and 4 at 3.08 Å) [PSnSr₅ octahedron]"}, "shortest_distances_of_other_pairs_Å": {"Sn–Sn": 3.22, "Sr–Sn": 3.44}, "lowest_mixture_of_other_formulas": [{"formula": "Sr3Sn2P4", "space_group": "Cmce", "share_of_atoms": 0.75, "formation_energy_eV_per_atom": -0.952, "structure_is_from": "the Materials Project"}, {"formula": "SrSn2", "space_group": "P6_3mc", "share_of_atoms": 0.25, "formation_energy_eV_per_atom": -0.627, "structure_is_by_analogy": true}], "energy_above_that_mixture_meV_per_atom": -22}, "measured": ["The measured Debye temperature is 246 K, from the low-temperature heat capacity, on a single crystal (Gui et al., arXiv:1808.03828, 2018).", "The measured electron–phonon coupling is 0.55, by McMillan's formula from the critical temperature, on a single crystal (Gui et al., arXiv:1808.03828, 2018).", "The measured superconducting critical temperature is 2.3 K, by heat capacity, on a single crystal (Gui et al., arXiv:1808.03828, 2018).", "The measured Sommerfeld coefficient is 2.77 mJ/K² per mole of formula units, by heat capacity, on a single crystal (Gui et al., arXiv:1808.03828, 2018).", "Measured: Sommerfeld coefficient 0.923 mJ/(K² mol of atoms) (by heat capacity, on a single crystal)."], "notes_on_the_results": {"notes": ["The strongest bonds, judged by their lengths, form a three-dimensional network only if contacts that aren't among the listed neighbours are counted too, of which the shortest is Sr–Sn at 3.44 Å.", "The formation energy is relative to fcc Sr (ferromagnetic in r²SCAN+rVV10, unlike the real metal; the moments lower it by about 8 meV per atom), grey Sn and black P (measured enthalpies start from red P or else from white P, which lies higher).", "The relaxed crystal is itself among the listed phases, one from the Materials Project, and the Materials Project or the COD lists a sample in its space group.", "No moments survive from a start with parallel spins."]}, "run_times": {"relaxation_and_ground_state": ["r²SCAN+rVV10 single point, 4 runs (6 atoms): from 4 s (192 k-points, light settings) to 14 s (512 k-points) on 4 vCPUs (AMD EPYC), summing to 33 s.", "r²SCAN+rVV10 relaxation (6 atoms, 216 k-points, 5 steps): 30 s on 4 vCPUs (AMD EPYC).", "r²SCAN+rVV10 single point with band energies (6 atoms, 294 k-points, bands at 144 k-points): 4 s on 16 vCPUs (AMD EPYC).", "r²SCAN+rVV10 single point with density of states (6 atoms, 128 k-points, 1,024-point k-mesh for the density of states): 8 s on 4 vCPUs (AMD EPYC).", "r²SCAN+rVV10+SOC single point with density of states (6 atoms, 128 k-points, 1,024-point k-mesh for the density of states): 46 s on 16 vCPUs (AMD EPYC).", "Together these used 18 vCPU-minutes."]}}